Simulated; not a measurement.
{"material": "amorphous SiO₂/largely crystalline HfO₂ with an oxide layer of 75% Zr and 25% Ce", "family": "dipole layers between amorphous silica and largely crystalline hafnia", "design": {"dopant": "Ce", "codopant": "Zr", "share": 75}, "added_cations_1e14_per_cm2": {"Ce": 1.81, "Zr": 5.44}, "method": "Learned potentials made this structure. NEP89 quenched the two films, and PET-MAD relaxed them, and then, with every mass set to 25 u, melted the middle of the stack at 5000 K, held it at 3200 K for 4.5 ps, cooled it to 1400 K in 9 ps and then to 100 K, and relaxed it. r²SCAN at 500 eV (PAW, Γ point, dipole correction) then relaxed it for up to 12 steps, towards 0.12 eV/Å. Atoms tagged 0 stayed where the potentials put them, and those tagged 2 moved as one body. The undoped stacks' and crystalline oxides' values were calculated beforehand in the DFT code, with the same PAW files. A threshold shift is the vacuum step of a blank, which is the same stack with a layer of HfO₂, less this stack's.", "check_against_measurements": "This method missed its check: for six elements, differences between mean shifts were 0.32 V off, where 0.25 was allowed and predicting no change gives 0.44. That supports a large change's direction, and not its size. The other quantities are unchecked. No measured shift was compared for Ce. No measured shift was compared for Zr.", "limits": "There is no silicon channel, gate metal or fixed charge, and the layer was put at the interface by hand. The potentials have no explicit long-range electrostatics. PET-MAD's energies favour large dipoles more than r²SCAN's do, so it probably exaggerates differences between layers. The slab's free faces can set its gap. The melt's height is fixed by an assumed volume for each oxide, which the added thickness mostly repeats.", "note": "This is one small glass. Its step scatters from glass to glass by 0.6 to 1.2 V, depending on the layer, so only the mean of many is a prediction. A state's shares are as the DFT code divides it among the atoms, and another division would give other shares.", "zero_of_the_shifts": "The blank only adds HfO₂ to HfO₂, which should shift nothing, yet its vacuum step lies 0.26 ± 0.05 V from that of the stack with no layer, for an unknown cause. So the zero of these shifts is unsure by about that much, and those from the blank were mostly more negative than the measured ones.", "threshold_shift_of_all_cells_V": {"mean": -0.289, "standard_error": 0.06, "cells": 124, "mean_from_the_stack_with_no_layer": -0.02}, "r2SCAN": {"vacuum_step_hafnia_less_silica_eV": -0.393, "slab_gap_eV": 1.803, "highest_filled_state_shares": {"Si": 0.0, "O": 0.95, "Hf": 0.04, "Zr": 0.0, "Ce": 0.0}, "lowest_empty_state_shares": {"Si": 0.0, "O": 0.03, "Hf": 0.0, "Zr": 0.0, "Ce": 0.97}, "threshold_shift_V": -0.848, "largest_force_left_eV_per_angstrom": 0.083, "dopants": {"Ce": {"effective_coordination_number": 5.08, "oxygen_bond_angstrom": 2.201, "share_of_its_oxygens_on_Si": 0.18, "share_of_its_oxygens_on_Hf": 0.82}, "Zr": {"effective_coordination_number": 4.95, "oxygen_bond_angstrom": 2.043, "share_of_its_oxygens_on_Si": 0.64, "share_of_its_oxygens_on_Hf": 0.5}}, "Si_O_Si_bridges": 37, "oxygens_on_one_Si": 22, "O_O_bonds": 0}, "structure_from_the_learned_potentials": {"cell_angstrom": [10.5, 10.5, 29.0], "elements": "Si Si O O O O Si Si O Si Si Si O O Si O O O O O Si Si Si O Si Si O O Si Si O Si O O O O O Si Si O O O O O O O O O O O Si O Si O O O Si O O O Si O O O O O O O O Si Si O O O O O Hf Hf Hf O O O Hf O O O O O Hf O Hf O Hf O O O O Hf O O Hf O Hf Hf Hf O O Hf Hf O Hf O O O O O Hf O O O O O Hf Hf Hf O Hf O Hf O O O O O O Hf O O O O O Hf O Hf O O Zr O Ce O O O Ce Zr Zr O O O O Zr Zr O O Zr O O O O", "tags": "111011101000100000101010100111110001000011100110010010100101111001100101112111111212122221212121122212221112112222121112212121122211112222221121111111111111111111111111", "positions_angstrom": [[0.702, 3.601, 12.748], [8.343, 0.802, 8.978], [2.271, 5.785, 9.35], [2.651, 1.291, 7.035], [2.13, 4.262, 13.258], [8.63, 8.85, 15.365], [7.932, 10.261, 15.569], [8.625, 1.405, 5.926], [2.468, 6.445, 16.364], [2.862, 2.906, 6.966], [1.826, 6.92, 8.319], [10.411, 3.842, 5.876], [0.895, 0.759, 18.294], [6.499, 3.457, 7.199], [7.624, 4.631, 7.243], [4.256, 3.054, 6.044], [7.015, 5.874, 6.419], [8.949, 10.359, 5.503], [4.211, 10.276, 13.099], [7.37, 8.236, 5.378], [7.279, 2.29, 11.36], [3.783, 0.12, 7.073], [3.523, 4.749, 9.494], [3.461, 9.398, 6.042], [7.554, 7.52, 11.506], [7.291, 8.768, 8.584], [8.755, 1.414, 7.569], [0.077, 2.631, 13.916], [9.395, 1.601, 13.471], [6.637, 4.941, 9.962], [1.793, 6.644, 12.189], [2.452, 7.825, 15.519], [2.096, 7.242, 5.172], [6.136, 8.044, 7.694], [7.091, 1.838, 5.44], [9.005, 7.54, 12.211], [9.135, 4.276, 6.789], [0.604, 6.722, 5.66], [6.324, 7.329, 6.23], [3.176, 3.6, 8.424], [6.315, 1.187, 11.981], [0.843, 2.673, 11.415], [7.925, 2.027, 9.925], [7.843, 4.937, 8.807], [9.776, 2.42, 5.294], [7.068, 5.989, 11.137], [1.646, 8.34, 9.082], [1.421, 3.504, 6.459], [3.222, 7.095, 7.495], [10.265, 4.885, 12.47], [3.409, 7.758, 6.017], [8.639, 8.682, 7.625], [8.768, 4.958, 15.431], [4.869, 7.239, 5.508], [3.824, 8.418, 10.686], [10.0, 7.893, 5.395], [8.78, 8.806, 5.976], [2.137, 10.405, 10.577], [7.026, 10.352, 8.832], [8.086, 6.003, 16.478], [2.814, 5.368, 12.248], [6.475, 3.682, 11.033], [3.273, 4.356, 11.037], [5.224, 0.85, 6.848], [3.758, 9.966, 8.534], [0.863, 3.92, 18.258], [5.124, 5.181, 9.354], [0.204, 5.249, 5.039], [0.657, 6.54, 7.277], [2.871, 9.263, 9.704], [5.748, 2.313, 6.327], [9.662, 0.163, 9.644], [2.893, 9.126, 16.522], [0.883, 2.354, 20.333], [7.848, 2.428, 23.955], [6.277, 2.461, 16.724], [4.397, 7.457, 19.862], [2.048, 5.66, 18.157], [2.096, 9.5, 18.518], [3.612, 2.482, 19.919], [10.071, 0.367, 12.67], [2.599, 5.933, 23.949], [10.104, 7.646, 19.619], [10.29, 2.431, 23.898], [9.045, 3.507, 16.052], [7.85, 5.927, 23.95], [2.592, 9.432, 23.953], [10.244, 7.684, 21.942], [8.995, 7.68, 23.528], [5.832, 7.755, 18.45], [6.408, 9.428, 22.428], [3.183, 3.744, 17.42], [8.996, 0.677, 23.53], [0.841, 5.99, 20.281], [7.521, 4.175, 22.139], [0.925, 7.973, 14.887], [6.248, 9.654, 20.371], [3.742, 0.679, 23.528], [4.994, 0.678, 21.944], [7.523, 0.676, 22.142], [4.817, 3.674, 16.218], [4.995, 7.677, 21.941], [3.742, 7.681, 23.525], [3.745, 4.18, 23.53], [10.146, 0.619, 19.882], [5.772, 0.147, 18.082], [0.043, 6.272, 17.976], [1.159, 5.933, 22.422], [4.823, 0.715, 19.845], [3.509, 5.515, 19.687], [6.408, 5.927, 22.427], [7.522, 7.679, 22.14], [4.994, 4.178, 21.945], [10.246, 0.679, 21.942], [0.953, 9.371, 20.271], [10.291, 5.932, 23.895], [7.204, 6.053, 18.416], [5.587, 4.732, 17.937], [8.922, 9.496, 19.885], [2.272, 7.684, 22.134], [2.274, 0.682, 22.137], [2.644, 7.558, 18.769], [6.408, 2.425, 22.428], [8.083, 2.439, 17.394], [1.156, 9.433, 22.423], [8.884, 1.934, 19.192], [2.097, 2.38, 18.615], [10.286, 9.433, 23.898], [1.159, 2.432, 22.425], [2.597, 2.432, 23.954], [4.105, 1.517, 15.46], [8.653, 6.204, 19.946], [6.03, 5.873, 20.275], [3.707, 9.455, 19.916], [5.033, 9.428, 23.896], [8.996, 4.177, 23.526], [5.039, 2.428, 23.902], [5.041, 5.932, 23.901], [7.844, 9.428, 23.961], [2.273, 4.181, 22.139], [6.106, 2.378, 20.258], [4.971, 4.094, 19.782], [10.245, 4.178, 21.94], [5.433, 1.095, 13.768], [7.57, 8.177, 10.038], [6.37, 8.011, 12.505], [4.368, 8.348, 12.595], [8.164, 0.258, 17.112], [9.815, 4.31, 19.732], [0.34, 8.697, 17.799], [3.561, 7.946, 14.377], [8.018, 4.171, 18.484], [6.002, 5.032, 13.373], [0.037, 6.698, 13.174], [7.28, 9.379, 18.695], [7.951, 4.912, 14.05], [8.417, 7.819, 18.067], [8.455, 1.018, 14.654], [5.27, 5.335, 15.271], [4.485, 10.481, 16.525], [9.818, 7.533, 16.452], [6.283, 10.298, 15.223], [5.344, 3.092, 13.973], [0.471, 0.788, 10.964], [3.373, 0.725, 18.082], [8.463, 2.484, 12.454], [4.216, 6.112, 12.582], [10.092, 5.874, 15.055]]}, "structure_after_r2SCAN": {"cell_angstrom": [10.5, 10.5, 29.0], "elements": "Si Si O O O O Si Si O Si Si Si O O Si O O O O O Si Si Si O Si Si O O Si Si O Si O O O O O Si Si O O O O O O O O O O O Si O Si O O O Si O O O Si O O O O O O O O Si Si O O O O O Hf Hf Hf O O O Hf O O O O O Hf O Hf O Hf O O O O Hf O O Hf O Hf Hf Hf O O Hf Hf O Hf O O O O O Hf O O O O O Hf Hf Hf O Hf O Hf O O O O O O Hf O O O O O Hf O Hf O O Zr O Ce O O O Ce Zr Zr O O O O Zr Zr O O Zr O O O O", "tags": "111011101000100000101010100111110001000011100110010010100101111001100101112111111212122221212121122212221112112222121112212121122211112222221121111111111111111111111111", "positions_angstrom": [[0.623, 3.585, 12.802], [8.284, 0.857, 8.986], [2.287, 5.79, 9.348], [2.651, 1.291, 7.035], [2.028, 4.302, 13.308], [8.395, 8.764, 15.282], [7.737, 10.199, 15.491], [8.625, 1.405, 5.926], [2.316, 6.334, 16.297], [2.862, 2.906, 6.966], [1.826, 6.92, 8.319], [10.411, 3.842, 5.876], [0.631, 0.65, 18.249], [6.499, 3.457, 7.199], [7.624, 4.631, 7.243], [4.256, 3.054, 6.044], [7.015, 5.874, 6.419], [8.949, 10.359, 5.503], [4.09, 10.305, 13.029], [7.37, 8.236, 5.378], [7.29, 2.275, 11.361], [3.783, 0.12, 7.073], [3.51, 4.725, 9.526], [3.461, 9.398, 6.042], [7.472, 7.564, 11.511], [7.291, 8.768, 8.584], [8.755, 1.414, 7.569], [-0.025, 2.627, 13.97], [9.426, 1.47, 13.494], [6.654, 4.935, 9.999], [1.688, 6.611, 12.16], [2.278, 7.733, 15.488], [2.096, 7.242, 5.172], [6.136, 8.044, 7.694], [7.091, 1.838, 5.44], [8.895, 7.516, 12.262], [9.135, 4.276, 6.789], [0.604, 6.722, 5.66], [6.324, 7.329, 6.23], [3.176, 3.6, 8.424], [6.274, 1.309, 12.105], [0.894, 2.651, 11.5], [7.668, 2.077, 9.816], [7.843, 4.937, 8.807], [9.776, 2.42, 5.294], [6.972, 6.059, 11.124], [1.619, 8.349, 9.051], [1.421, 3.504, 6.459], [3.222, 7.095, 7.495], [10.15, 4.824, 12.457], [3.409, 7.758, 6.017], [8.639, 8.682, 7.625], [8.632, 4.724, 15.453], [4.869, 7.239, 5.508], [3.75, 8.419, 10.687], [10.0, 7.893, 5.395], [8.78, 8.806, 5.976], [2.09, 10.443, 10.51], [7.026, 10.352, 8.832], [7.868, 5.803, 16.418], [2.738, 5.364, 12.261], [6.595, 3.748, 11.164], [3.219, 4.338, 11.064], [5.224, 0.85, 6.848], [3.758, 9.966, 8.534], [0.628, 3.835, 18.278], [5.127, 5.098, 9.404], [0.204, 5.249, 5.039], [0.657, 6.54, 7.277], [2.833, 9.278, 9.685], [5.748, 2.313, 6.327], [9.561, 0.282, 9.766], [2.637, 9.023, 16.507], [0.605, 2.225, 20.286], [7.548, 2.31, 23.914], [6.104, 2.484, 16.484], [4.121, 7.343, 19.82], [1.804, 5.555, 18.091], [1.83, 9.391, 18.473], [3.34, 2.378, 19.864], [10.282, 0.251, 12.848], [2.298, 5.815, 23.907], [9.84, 7.539, 19.558], [9.99, 2.313, 23.856], [9.015, 3.363, 16.232], [7.55, 5.809, 23.909], [2.292, 9.314, 23.911], [9.944, 7.566, 21.9], [8.695, 7.562, 23.486], [5.552, 7.655, 18.402], [6.108, 9.31, 22.386], [2.909, 3.632, 17.339], [8.696, 0.559, 23.488], [0.549, 5.893, 20.236], [7.221, 4.057, 22.097], [0.752, 7.842, 14.853], [5.973, 9.544, 20.312], [3.442, 0.561, 23.486], [4.694, 0.56, 21.902], [7.223, 0.558, 22.1], [4.564, 3.669, 16.157], [4.694, 7.559, 21.9], [3.442, 7.563, 23.483], [3.444, 4.062, 23.488], [9.881, 0.507, 19.841], [5.542, 0.109, 18.018], [-0.201, 6.172, 17.902], [0.858, 5.815, 22.38], [4.546, 0.602, 19.797], [3.236, 5.392, 19.632], [6.108, 5.809, 22.385], [7.222, 7.562, 22.098], [4.694, 4.061, 21.903], [9.945, 0.561, 21.901], [0.671, 9.255, 20.22], [9.991, 5.814, 23.854], [6.928, 5.945, 18.347], [5.292, 4.632, 17.886], [8.649, 9.375, 19.804], [1.972, 7.566, 22.092], [1.973, 0.565, 22.095], [2.372, 7.443, 18.725], [6.107, 2.307, 22.386], [7.813, 2.335, 17.394], [0.856, 9.315, 22.381], [8.594, 1.806, 19.185], [1.833, 2.272, 18.563], [9.986, 9.315, 23.856], [0.859, 2.314, 22.383], [2.297, 2.314, 23.912], [3.87, 1.434, 15.454], [8.375, 6.114, 19.856], [5.752, 5.766, 20.223], [3.431, 9.341, 19.869], [4.733, 9.31, 23.854], [8.695, 4.059, 23.484], [4.739, 2.31, 23.86], [4.741, 5.814, 23.86], [7.543, 9.311, 23.919], [1.973, 4.064, 22.097], [5.826, 2.258, 20.202], [4.707, 3.983, 19.758], [9.945, 4.06, 21.898], [5.215, 1.169, 13.787], [7.591, 8.21, 10.043], [6.283, 8.089, 12.482], [4.272, 8.368, 12.602], [7.936, 0.17, 17.044], [9.542, 4.203, 19.7], [0.065, 8.59, 17.739], [3.413, 7.969, 14.375], [7.684, 4.042, 18.496], [5.922, 5.029, 13.427], [-0.06, 6.643, 13.175], [7.01, 9.277, 18.637], [7.792, 4.375, 14.125], [8.119, 7.71, 17.952], [8.355, 0.928, 14.577], [5.13, 5.358, 15.264], [4.245, 10.38, 16.478], [9.542, 7.424, 16.403], [6.094, 10.289, 15.152], [4.957, 3.162, 13.929], [0.449, 0.792, 11.067], [3.12, 0.604, 18.034], [8.668, 2.173, 12.212], [4.133, 6.12, 12.599], [9.85, 5.75, 14.996]]}, "run_times": ["melt and quench of 2 cells with the learned potential PET-MAD, 64 runs (168 atoms): 2,177 to 7,781 s each on 4 vCPUs (AMD EPYC, Intel Xeon).", "r²SCAN relaxation, 128 runs (168 atoms): 385 to 3,536 s each on 16 vCPUs (AMD EPYC, Intel Xeon).", "HSE06 single point, 4 runs (168 atoms): 550 to 2,776 s each on 16 vCPUs (AMD EPYC, Intel Xeon)."]}